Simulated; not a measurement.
{"formula": "In2SnBi2", "space_group": "C2/m", "property": "surface energy and work function", "of": {"face": "(0 1 0)", "termination": "In2SnBi2, with In2SnBi2 at 2.80 Å beneath it as cut"}, "method": {"name": "r²SCAN+rVV10 on a slab", "program": "dft", "known_error": "In our r²SCAN tests, work functions were 0.2 eV too low on average and up to 0.7 (37 faces of 16 crystals), and five elements' mean surface energies within 21% of measurement; compounds' are untested."}, "notes": ["The surface stress is rough: in our test on one face of a metal, it went from 0.8 to 1.9 N/m with the mesh and the thickness.", "The slab is bare and stoichiometric. A learned potential (PET-OMat) chose its cut and starting positions, from which r²SCAN+rVV10 relaxed it, with its middle held. A reconstruction may have been missed, and no other thickness was tried.", "The values leave out spin–orbit coupling."], "values": {"surface_energy_J_per_m2": 0.42, "work_function_eV": 4.0, "tensile_surface_stress_averaged_over_directions_N_per_m": 0.3, "outer_atoms_move_out_from_slab_middle_A": {"Sn": -0.2, "Bi": -0.17, "In": -0.06}}, "structure": {"cell": {"a": 9.781, "b": 5.609, "c": 11.042, "beta": 105.94}, "sites": [["In", "4i", 0.0465, 0, 0.1424], ["In", "4i", 0.1423, 0, 0.4241], ["Sn", "4i", 0.2359, 0, 0.7077], ["Bi", "4i", 0.3385, 0, 0.0148], ["Bi", "4i", 0.4455, 0, 0.3348]], "relaxed_in": "r²SCAN+rVV10", "starting_structure": "a calculated one from the Alexandria database", "slab": {"atoms": 40, "thickness_A": 11.2, "surface_cell": {"a": 9.78, "b": 11.04, "gamma": 74.1}}}, "ground_state": {"method": "r²SCAN+rVV10", "program": "dft", "energy_above_hull_meV_per_atom": 124, "magnetic_order": "none"}, "notes_on_the_results": {"notes": ["The cut breaks 11.6 In–Bi (3.39 to 3.64 Å), 3.9 Sn–Bi (3.28 Å) and 1.9 Bi–Bi (3.27 Å) bonds per nm², besides 7.7 In–Sn (3.51 to 3.63 Å) and 1.9 In–In (3.63 Å) contacts, for the two new faces together."]}, "run_times": {"this_property": ["The learned potential PET-OMat, first guess at the structure, which DFT may not use (10 atoms): 10 s on 4 vCPUs (AMD EPYC).", "The learned potential PET-OMat, screening and relaxations of candidate slabs, 4 runs (at most 112 atoms): from 74 s (1 face) to 12 min (18 faces) on 16 vCPUs (AMD EPYC), summing to 16 min.", "r²SCAN+rVV10 relaxation in a fixed cell, 4 runs (40 atoms, cell with vacuum): from 85 s (14 k-points, 6 steps) to 2.5 min (16 k-points, 10 steps) on 16 vCPUs (AMD EPYC), summing to 7.6 min.", "r²SCAN+rVV10 single point, 5 runs: from 20 s (10 atoms, 720 k-points) to 99 s (40 atoms, 30 k-points, cell with vacuum) on 16 vCPUs (AMD EPYC), summing to 5.8 min.", "r²SCAN+rVV10 single point, 2 runs (10 atoms): 1.8 min (690 k-points) and 2.6 min (750 k-points) on 4 vCPUs (Intel Xeon 6975P-C).", "Together these used 8.2 vCPU-hours.", "These runs were for 4 cuts of its faces together."]}}